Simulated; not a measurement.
{"material": "a (101) superlattice of rutile TiO₂ and SiO₂, with 2 and 2 planes of cations in turn, stress-free", "wanted": "its permittivity, soft modes and gap, as a capacitor's dielectric", "series": ["a (101) superlattice of rutile TiO₂ and another oxide, with 2 and 2 planes of cations in turn, stress-free: that oxide changes", "a (hkl) superlattice of rutile TiO₂ and SiO₂, with 2 and 2 planes of cations in turn, stress-free: the layers' plane changes", "a (101) superlattice of rutile TiO₂ and SiO₂, stress-free: the number of planes of each changes"], "method": "Plane-wave PAW DFT in VASP 6.6.1 (a patched build, r10), at 0 K and without spin, in a neutral periodic cell, Ti₈Si₈O₃₂. It has a cutoff of 600 eV, mostly the GW potentials, a correction for Pulay stress, and 32 k-points, moved a quarter of a step off Γ. The learned potential PET-MAD searched for distortions from 34 shaken starts, and PBEsol relaxed its lowest minimum. Each functional relaxed the atoms and the lattice itself, and went on downhill wherever a vibration at Γ was unstable, alone or with a strain, whose stiffness was taken from the learned potential. So only distortions with this cell's period were tried. Force constants are by central differences: along all 141 directions in PBEsol, and along the soft and polar ones (11 in r²SCAN+rVV10 and 13 in the LDA) in the others, with PBEsol's between the rest. Optical permittivities and Born charges are by perturbation theory, which VASP doesn't have for meta-GGAs. So each permittivity that is labelled r²SCAN+rVV10 has that functional's structure and forces, but PBEsol's optical part and Born charges on that structure. For fields of 1 MV/cm, the atoms are relaxed at fixed strain under the field's forces on their zero-field Born charges, with the symmetry that the field leaves. Gaps are on a finer mesh through Γ. A hybrid's is for the r²SCAN+rVV10 structure, as PBEsol's gap there plus the hybrid's change from it on a coarse mesh. The dielectric-dependent hybrid is PBE0 with its share of exact exchange set to 1 over PBEsol's mean optical permittivity there.", "definitions": "Permittivities are relative and at fixed strain, for one domain with classical ions at 0 K, and have no part from moving walls, hopping defects or carriers. a, b and c are the conventional axes of the ideal rutile structure, as this cell deforms them. Where it shears them, values along a, b and c are along the three perpendicular directions that lie nearest to them. A mean is a third of the trace. A numerical range is for every force constant being 0.1 eV/Å² stiffer or softer, and a permittivity is given as over a value where a direction that carries a dipole is too flat to resolve. The permittivity between two fields is the change in electric displacement over the change in field, each applied to the relaxed cell. An axis's soft mode is the lowest transverse vibration that gives at least a tenth of the ions' permittivity along it, or else the one that gives most. Where several give about a tenth, a slight change in the forces can change which that is. A negative frequency is an imaginary one. A polar distortion is one that allows a polarisation which the ions on their ideal sites wouldn't, and may be only a dopant's off-centring. Shifts are from the nearest ideal sites, less the anions' mean shift. Their polarisation has no part from the electrons, and includes that of the atoms that move around a dopant or vacancy, which isn't ferroelectricity. Space groups hold within 0.012 Å, and coordinations are Hoppe's effective ones. A cell's framework is the bonds of the cations on Ti's sites, up to 1.3 times each one's mean length. The cell counts as its phase while it keeps most of the ideal framework's bonds, gains few others, and keeps roughly its shape, so it may be tilted, distorted, or rebuilt around a dopant.", "known_errors": ["Against measurements, where the first method is judged by marks that were set beforehand. In these checks alone, a cell with any polar distortion counts as having a 1/ε of 0, since none of the measured crystals is ferroelectric.", "1/ε of rutile, anatase, SnO₂ and GeO₂ at room temperature, in r²SCAN+rVV10, PBEsol and the LDA: 7 values are off by a mean 27%, 31% and 21%, or with signs −23%, −31% and −19% (mark 20%). That misses.", "1/ε of rutile, titanates and BaZrO₃ under 50 K, in r²SCAN+rVV10, PBEsol and the LDA: 6 values are off by a mean 32%, 49% and 31%, or with signs −27%, −49% and −2.7% (mark 20%). That misses.", "1/ε between undoped oxides or their axes, in r²SCAN+rVV10, PBEsol and the LDA: 20 changes are off by 23%, 24% and 26% of their mean size (mark 50%); the sign is right in 20, 20 and 20 of 20 (mark 80%). That passes. Scored again afterwards, with each polar cell's own permittivity: 20 changes are off by 24%, 26% and 26% of their mean size; the sign is right in 20, 19 and 20 of 20.", "SrTiO₃'s permittivity between ±1 MV/cm at room temperature, from a fit that is probably extrapolated, and which of two directions in rutile a field lowers more, in r²SCAN+rVV10, PBEsol and the LDA: 1 value is off by 39%, 54% and 17%, or with signs 39%, 54% and 17% (mark 30%); the sign is right in 1, 1 and 1 of 1 (mark 100%). That misses.", "Undoped oxides' soft modes at room temperature, in r²SCAN+rVV10, PBEsol and the LDA: 11 values are off by a mean 17%, 27% and 15%, or with signs −14%, −27% and −9% (mark 15%). That misses.", "Undoped oxides' lattice constants at room temperature, in r²SCAN+rVV10, PBEsol and the LDA: 12 values are off by a mean 0.2%, 0.3% and 1.2%, or with signs −0.2%, −0.3% and −1.2% (mark 0.5%). That passes.", "Undoped oxides' optical permittivity, which for the first method is PBEsol's on its structure, in r²SCAN+rVV10, PBEsol and the LDA: 7 values are off by a mean 15%, 16% and 15%, or with signs 15%, 16% and 15% (mark 10%). That misses.", "Undoped oxides' gaps, mostly optical ones, in HSE06, the dielectric-dependent hybrid, r²SCAN+rVV10, PBEsol and the LDA: 18 values are off by a mean 8%, 6%, 29%, 42% and 40%, or with signs −2.6%, 3.0%, −29%, −42% and −40% (mark 10%); 11 changes are off by 38%, 20%, 38%, 48% and 43% of their mean size (mark 50%); the sign is right in 10, 11, 10, 9 and 10 of 11 (mark 80%). That passes.", "No superlattice has a check against measurements.", "Undoped rutile TiO₂ is much too soft here. Its permittivity in r²SCAN+rVV10 is about 270 along a and 440 along c, against a measured 90 and 167 at room temperature, and 115 and 251 at 4 K (Samara and Peercy). So it probably turns polar too readily with strain or dopants. In PBEsol even the stress-free crystal distorts, by its vibration at (½, ½, ¼), which the real one doesn't.", "A ferroelectric cell's permittivity is that of one frozen domain. So a dopant or strain that makes it more polar can lower it here, and yet raise it at room temperature, by bringing the Curie point nearer. No such permittivity has a check against measurements.", "A finer k-mesh moved a soft mode's force constant by up to 0.1 eV/Å² in rutile, anatase and SrTiO₃, which is about 3% of a permittivity of 100, and 30% of one of 1,000. Equivalent axes can differ by as much. Four cases were repeated whole on finer meshes, which moved their gaps by under 1%.", "In the first 63 repeats in Quantum ESPRESSO, with other potentials, PBEsol's 1/ε differed by a median 3%. Soft crystals differed more: KTaO₃'s permittivity was about 330 here and 2,500 there, and BaO's 109 and 75.", "The learned potential slightly favours polar forms. Of the first 135 cells that were searched again from another seed, two ended lower, by 1 and 4 meV per formula unit. "], "static_permittivity_normal_to_the_layers": {"r²SCAN+rVV10": 23.9, "PBEsol": 24.0, "LDA": 22.2}, "static_permittivity_along_a_b_c": {"r²SCAN+rVV10": [30.0, 41.2, 22.0], "PBEsol": [28.4, 40.0, 21.8], "LDA": [26.4, 36.8, 20.9]}, "mean_static_permittivity": {"r²SCAN+rVV10": 31.1, "PBEsol": 30.0, "LDA": 28.1}, "optical_permittivity_along_a_b_c": {"PBEsol on the r²SCAN+rVV10 structure": [5.27, 5.47, 5.82], "PBEsol": [5.2, 5.41, 5.79], "LDA": [5.24, 5.44, 5.77]}, "normal to the layers": {"static_permittivity's_numerical_range": {"r²SCAN+rVV10": [23.8, 24.1], "PBEsol": [23.9, 24.2], "LDA": [22.0, 22.3]}, "permittivity_between_fields_of_±1_MV_per_cm": {"r²SCAN+rVV10": 23.9, "PBEsol": 24.0, "LDA": 22.2}, "polarisation_gained_in_each_field_uC_per_cm2": {"r²SCAN+rVV10": [2.03, 2.03], "PBEsol": [2.03, 2.03], "LDA": [1.87, 1.87]}, "energy_stored_in_each_field_J_per_cm3": {"r²SCAN+rVV10": [1.01, 1.01], "PBEsol": [1.01, 1.01], "LDA": [0.94, 0.94]}}, "soft_mode_along_a_b_c_per_cm": {"r²SCAN+rVV10": [158, 178, 286], "PBEsol": [152, 175, 281], "LDA": [153, 181, 296]}, "its_share_of_the_ions'_permittivity": {"r²SCAN+rVV10": [0.17, 0.15, 0.12], "PBEsol": [0.14, 0.14, 0.15], "LDA": [0.17, 0.22, 0.15]}, "the_cell's_lowest_and_highest_optical_vibration_per_cm": {"PBEsol": [107, 872]}, "gap_eV": {"r²SCAN+rVV10": 2.27, "PBEsol": 1.9, "LDA": 1.86, "HSE06": 3.55, "dielectric-dependent hybrid": 3.62}, "dielectric-dependent_hybrid's_share_of_exact_exchange": 0.181, "space_group": {"r²SCAN+rVV10": "P2_1/c", "PBEsol": "P2_1/c", "LDA": "P2_1/c"}, "a_b_c_A": {"r²SCAN+rVV10": [4.366, 4.372, 2.835], "PBEsol": [4.379, 4.382, 2.837], "LDA": [4.34, 4.342, 2.822]}, "angles_deg": {"r²SCAN+rVV10": [90.0, 89.4, 90.0], "PBEsol": [90.0, 89.4, 90.0], "LDA": [90.0, 89.4, 90.0]}, "volume_per_formula_unit_A3": {"r²SCAN+rVV10": 27.05, "PBEsol": 27.22, "LDA": 26.59}, "mean_polar_shift_of_Ti_along_a_b_c_A": {"r²SCAN+rVV10": [0.0, 0.0, 0.0], "PBEsol": [0.0, 0.0, 0.0], "LDA": [0.0, 0.0, 0.0]}, "what_explains_them_in_r²SCAN+rVV10": {"by_element": {"Ti": {"mean_bond_A": 1.927, "shortest_bond_A": 1.837, "coordination": 5.8, "largest_shift_A": 0.18, "mean_PBEsol_born_charge_along_a_b_c_e": [5.26, 5.86, 5.53]}, "Si": {"mean_bond_A": 1.795, "shortest_bond_A": 1.737, "coordination": 5.8, "largest_shift_A": 0.09, "mean_PBEsol_born_charge_along_a_b_c_e": [4.18, 4.05, 5.2]}, "O": {"largest_shift_A": 0.23, "mean_PBEsol_born_charge_along_a_b_c_e": [-2.36, -2.48, -2.68]}}, "framework's_bonds": {"ideal": 96, "lost": 0, "new": 0}, "valence_edge": {"over_the_mean_potential_at_the_oxygen_cores_eV": 123.21, "elements'_shares": {"O": 1.0}}, "conduction_edge": {"over_the_mean_potential_at_the_oxygen_cores_eV": 125.47, "elements'_shares": {"Ti": 0.87, "O": 0.11}}}, "changes": {"from": "rutile TiO₂, stress-free", "1000 over the mean static permittivity": {"r²SCAN+rVV10": 29.1, "PBEsol": 31.2, "LDA": 31.5, "methods_agree_on_the_sign": "yes"}, "the gap, in eV": {"r²SCAN+rVV10": 0.06, "PBEsol": 0.03, "LDA": 0.02, "HSE06": 0.15, "dielectric-dependent hybrid": 0.62, "methods_agree_on_the_sign": "too close to tell"}}, "r²SCAN+rVV10_structure": {"cell_A": [[0.0, 4.372, 0.0], [8.763, 0.0, 5.716], [8.703, 0.0, -5.622]], "fractional_positions": {"Ti": "0.4932 0.9867 0.2428; 0.0068 0.9867 0.9928; 0.5068 0.2633 0.0072; 0.4932 0.9867 0.7428; 0.0068 0.9867 0.4928; 0.5068 0.2633 0.5072; 0.9932 0.2633 0.2572; 0.9932 0.2633 0.7572", "Si": "0.5026 0.5097 0.2453; 0.9974 0.5097 0.9953; 0.4974 0.7403 0.0047; 0.5026 0.5097 0.7453; 0.9974 0.5097 0.4953; 0.4974 0.7403 0.5047; 0.0026 0.7403 0.2547; 0.0026 0.7403 0.7547", "O": "0.1949 0.0780 0.3210; 0.3051 0.0780 0.0710; 0.6949 0.1720 0.1790; 0.1766 0.3476 0.0604; 0.1949 0.0780 0.8210; 0.3051 0.0780 0.5710; 0.6949 0.1720 0.6790; 0.8051 0.1720 0.4290; 0.1766 0.3476 0.5604; 0.3234 0.3476 0.3104; 0.7057 0.4416 0.4086; 0.7943 0.4416 0.1586; 0.1931 0.5791 0.3267; 0.3069 0.5791 0.0767; 0.6931 0.6709 0.1733; 0.2057 0.8084 0.0914; 0.8051 0.1720 0.9290; 0.3234 0.3476 0.8104; 0.7057 0.4416 0.9086; 0.7943 0.4416 0.6586; 0.1931 0.5791 0.8267; 0.3069 0.5791 0.5767; 0.6931 0.6709 0.6733; 0.8069 0.6709 0.4233; 0.2057 0.8084 0.5914; 0.2943 0.8084 0.3414; 0.6766 0.9024 0.4396; 0.8234 0.9024 0.1896; 0.8069 0.6709 0.9233; 0.2943 0.8084 0.8414; 0.6766 0.9024 0.9396; 0.8234 0.9024 0.6896"}}, "run_times": ["a search with the learned potential PET-MAD (48 atoms): 132 s on 16 vCPUs (Intel Xeon).", "PBEsol relaxation in VASP, 2 runs (48 atoms): 803 to 849 s each on 32 vCPUs (AMD EPYC, Intel Xeon).", "PBEsol forces on displaced atoms in VASP, 21 runs (48 atoms): 516 to 1,258 s each on 32 vCPUs (AMD EPYC, Intel Xeon).", "r²SCAN+rVV10 relaxation in VASP (48 atoms): 3,218 s on 32 vCPUs (AMD EPYC).", "PBEsol permittivity and Born charges by perturbation theory in VASP, 2 runs (48 atoms): 5,151 to 8,125 s each on 32 vCPUs (AMD EPYC, Intel Xeon).", "r²SCAN+rVV10 forces on displaced atoms in VASP, 6 runs (48 atoms): 1,331 to 1,880 s each on 32 vCPUs (AMD EPYC, Intel Xeon).", "r²SCAN+rVV10 relaxation under constant forces in VASP (48 atoms): 3,461 s on 32 vCPUs (Intel Xeon).", "r²SCAN+rVV10 levels on a fine mesh in VASP (48 atoms): 310 s on 32 vCPUs (AMD EPYC).", "PBEsol relaxation under constant forces in VASP (48 atoms): 972 s on 32 vCPUs (AMD EPYC).", "PBEsol levels on a fine mesh in VASP, 2 runs (48 atoms): 248 to 284 s each on 32 vCPUs (AMD EPYC).", "LDA relaxation in VASP, 2 runs (48 atoms): 468 to 1,254 s each on 32 vCPUs (AMD EPYC, Intel Xeon).", "LDA forces on displaced atoms in VASP, 6 runs (48 atoms): 698 to 1,527 s each on 32 vCPUs (AMD EPYC).", "LDA permittivity and Born charges by perturbation theory in VASP (48 atoms): 5,591 s on 32 vCPUs (AMD EPYC).", "LDA relaxation under constant forces in VASP (48 atoms): 1,046 s on 32 vCPUs (AMD EPYC).", "LDA levels on a fine mesh in VASP (48 atoms): 274 s on 32 vCPUs (AMD EPYC).", "HSE06 single point in VASP (48 atoms): 1,005 s on 32 vCPUs (Intel Xeon).", "dielectric-dependent hybrid single point in VASP (48 atoms): 1,332 s on 32 vCPUs (AMD EPYC)."]}